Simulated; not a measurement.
{"formula": "Ag2PbMgCl6", "space_group": "R3", "property": "electric field gradients and quadrupole couplings", "method": {"name": "r²SCAN+rVV10", "program": "dft", "known_error": "In our tests on 74 crystals, 83 quadrupole couplings of various elements lay typically 10% from the measured ones, and within 25% four times in five, though small ones can be far off."}, "notes": ["The gradients are for atoms at rest. Vzz is the tensor's principal value of largest size. A coupling is the size of eQVzz/h, for the isotope's tabulated quadrupole moment Q (Stone, IAEA, INDC(NDS)-0833, 2021). A site's number counts its element's sites in the structure's order.", "Spin–orbit coupling is left out, which can move the gradients at and beside Pb. In our tests it moved some heavy elements' by next to nothing, and Bi's in Bi₂Se₃ by over half.", "We haven't compared a gradient at Pb with measurement, so the known error doesn't cover it.", "The remaining notes are on the crystal's structure and ground state.", "r²SCAN+rVV10 puts Cu's and Ag's filled d levels too high, so such a compound's gap is typically 1 to 2 eV too narrow, and can close.", "With spin–orbit coupling a gap in r²SCAN+rVV10 is usually too narrow, so it needn't be nearer the real one than the gap without."], "values": {"sites": {"Ag1": {"Vzz_1e21_V_per_m2": 3.34, "asymmetry": 0.0}, "Ag2": {"Vzz_1e21_V_per_m2": 1.99, "asymmetry": 0.0}, "Pb": {"Vzz_1e21_V_per_m2": 3.01, "asymmetry": 0.0}, "Mg": {"Vzz_1e21_V_per_m2": 0.016, "asymmetry": 0.0, "isotope": "25Mg", "quadrupole_coupling_size_MHz": 0.075, "highest_NQR_line_MHz": 0.022}, "Cl1": {"Vzz_1e21_V_per_m2": -5.36, "asymmetry": 0.66, "Vzz_axis": "at 71° to its shortest bond (to Mg)", "isotope": "35Cl", "quadrupole_coupling_size_MHz": 10.6, "highest_NQR_line_MHz": 5.67}, "Cl2": {"Vzz_1e21_V_per_m2": -6.32, "asymmetry": 0.57, "Vzz_axis": "at 85° to its shortest bond (to Mg)", "isotope": "35Cl", "quadrupole_coupling_size_MHz": 12.5, "highest_NQR_line_MHz": 6.58}}}, "structure": {"cell": {"a": 6.81, "c": 18.288}, "sites": [["Ag", "3a", 0, 0, 0], ["Ag", "3a", 0, 0, 0.4833], ["Pb", "3a", 0, 0, 0.1943], ["Mg", "3a", 0, 0, 0.6866], ["Cl", "9b", 0.013, 0.7155, 0.6011], ["Cl", "9b", 0.0162, 0.3636, 0.4261]], "relaxed_in": "r²SCAN+rVV10", "starting_structure": "a calculated one from the Alexandria database"}, "ground_state": {"method": "r²SCAN+rVV10", "program": "dft", "energy_above_hull_meV_per_atom": 50, "magnetic_order": "none"}, "notes_on_the_results": {"notes": ["By Löwdin's projections, Cl1's p orbital along the axis of Vzz holds 1.93 electrons, and the two across it 1.84 each on average; Cl2's p orbital along the axis of Vzz holds 1.93 electrons, and the two across it 1.85 each on average. These counts move charge from anions to cations, so they compare only between sites with like neighbours, and to about 0.03 electron. In our tests an imbalance of under 0.2 electron followed the gradient poorly."]}, "run_times": {"this_property": ["r²SCAN+rVV10 single point with electric field gradients (10 atoms, 196 k-points): 70 s on 4 vCPUs (Intel Xeon).", "r²SCAN+rVV10 single point (10 atoms, 196 k-points): 46 s on 4 vCPUs (Intel Xeon).", "Together these used 7.7 vCPU-minutes."]}}